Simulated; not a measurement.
{"formula": "Nb2SeSBr2", "space_group": "Imm2", "property": "relaxed structure and formation energy", "method": {"name": "r²SCAN", "program": "dft", "known_error": "On oxides and halides in our tests, it missed measured formation enthalpies by 0.07 eV per atom and volumes by 1% on average. Its competing phases and elements may have used any of our builds. Put on one zero, their energies agreed within 0.13 meV per atom in nine of ten, but about one magnetic run in fifty ended in another state."}, "notes": ["A learned potential took the relaxation's first steps, and DFT finished it. No distortion of lower symmetry was looked for, except any that an order of spins or orbitals brings, so the crystal may be unstable against one.", "The hull is built from a list of measured and predicted phases of these elements, in the same method. Most of those were relaxed by a learned potential and then loosely by DFT, which in a few left the potential's cell as it was.", "In our tests the cohesive energies of 22 transition metals missed by 0.4 eV per atom on average, and a compound carries its elements' errors in proportion.", "A label such as Nb1 counts that element's sites, in the structure's order.", "Our list of phases has no other structure of this formula, so none was compared."], "caution": "Some of these results are doubtful; see the notes after them.", "structure": {"cell": {"a": 7.215, "b": 7.599, "c": 10.288}, "sites": [["Nb", "4c", 0.1895, 0, 0], ["Nb", "4d", 0, 0.2182, 0.1929], ["Se", "4c", 0.2533, 0, 0.2435], ["S", "4d", 0, 0.2604, 0.9648], ["Br", "4c", 0.2522, 0, 0.7219], ["Br", "4d", 0, 0.2712, 0.4693]], "relaxed_in": "r²SCAN", "before_relaxation": {"source": "a calculated one, made by putting other elements into a structure from the Materials Project or the Crystallography Open Database and relaxing it with the learned potential PET-OMat", "space_group": "Imm2", "cell": {"a": 7.38, "b": 7.502, "c": 10.518}, "sites": [["Nb", "4c", 0.1983, 0, 0], ["Nb", "4d", 0, 0.2057, 0.2005], ["Se", "4c", 0.2687, 0, 0.2375], ["S", "4d", 0, 0.2541, 0.9739], ["Br", "4c", 0.2588, 0, 0.7288], ["Br", "4d", 0, 0.2634, 0.4683]]}}, "values": {"formation_energy_eV_per_atom": -1.176, "energy_above_hull_meV_per_atom": 13, "cohesive_energy_eV_per_atom": 4.68, "band_gap_eV": 0.31, "gap_is_direct": true, "least_direct_gap_eV": 0.31, "density_g_per_cm3": 5.38, "volume_Å3_per_atom": 23.5, "magnetic_order": "none", "kind_of_order_is_decided_in_this_method": false, "list_of_orders": [{"order": "spins opposed in all of the Nb2–Nb2 pairs at 4.36 Å and half of the Nb1–Nb2 pairs at 4.38 Å (0.2 to 0.4 μB on Nb)", "energy_meV_per_magnetic_atom": -4.0}, {"order": "parallel spins (0.2 to 0.4 μB on Nb)", "energy_meV_per_magnetic_atom": 0}, {"order": "spins opposed in none of the Nb2–Nb2 pairs at 4.36 Å and all of the Nb1–Nb2 pairs at 4.38 Å (0.2 to 0.4 μB on Nb)", "energy_meV_per_magnetic_atom": 1.2}], "dimensions_of_bonding": 3, "is_polar": true, "nearest_neighbours_Å": {"Nb–S": 2.37, "Nb–Se": 2.52, "Nb–Br": 2.81}, "neighbours": {"Nb1": "2 S at 2.43 Å, 1 Se at 2.55 Å, 3 Nb (1 at 2.73 and 2 at 2.93 Å) and 3 Br (2 at 2.85 and 1 at 2.90 Å) [NbS₂SeBr₃ octahedron, angles 75 to 109°]", "Nb2": "1 S at 2.37 Å, 2 Se at 2.52 Å, 3 Br (2 at 2.81 and 1 at 2.87 Å) and 2 Nb at 2.93 Å [NbSSe₂Br₃ octahedron, angles 78 to 107°]", "Se": "3 Nb (2 at 2.52 and 1 at 2.55 Å)", "S": "3 Nb (1 at 2.37 and 2 at 2.43 Å)", "Br1": "3 Nb (2 at 2.81 and 1 at 2.90 Å)", "Br2": "3 Nb (2 at 2.85 and 1 at 2.87 Å)"}, "lowest_mixture_of_other_formulas": [{"formula": "Nb3SeBr7", "space_group": "P3m1", "share_of_atoms": 0.524, "formation_energy_eV_per_atom": -1.163, "structure_is_by_analogy": true}, {"formula": "Nb2S3", "space_group": "P6_322", "share_of_atoms": 0.26, "formation_energy_eV_per_atom": -1.341, "structure_is_from": "our own calculations"}, {"formula": "Nb5Se8", "space_group": "P6_3/mmc", "share_of_atoms": 0.141, "formation_energy_eV_per_atom": -1.043, "structure_is_by_analogy": true}, {"formula": "Nb3Se3S", "space_group": "P6_3/m", "share_of_atoms": 0.076, "formation_energy_eV_per_atom": -1.109, "structure_is_by_analogy": true}], "energy_above_that_mixture_meV_per_atom": 13}, "notes_on_the_results": {"notes": ["With a gap as narrow as this crystal's, r²SCAN can put the wrong valley lowest, as it does in Ge.", "Through its 1 Se, 2 S and 3 Br, Nb1 shares edges with 6 Nb. Through its 2 Se, 1 S and 3 Br, Nb2 shares edges with 6 Nb.", "The formation energy is relative to bcc Nb, trigonal Se, orthorhombic S₈ and solid Br₂.", "A rougher run with a net moment of 2 μB held in the primitive cell lay 15.0 meV per atom lower, so a state with moments probably lies lower. In the run that had moments, the largest on an atom was 0.44 μB.", "This is the lowest state found from 13 collinear starts. The list's distances and energies, per magnetic atom, are from rougher runs with fewer k-points, on the structure relaxed from parallel spins. With the two compared states relaxed and with the full k-points, this state lies 32 meV per magnetic atom below parallel spins. The list leaves out the state without moments, which lies at +90. The atoms that count as magnetic here are half of the Nb.", "The band gap is direct, at the zone-boundary point k = (0, 0, 1). Here k is in the reciprocal axes of the conventional cell.", "In r²SCAN, a gap as narrow as this crystal's is often half the real one, or less."]}, "run_times": {"relaxation_and_ground_state": ["The learned potential PET-MAD, first guess at the structure, which DFT may not use (12 atoms): 13 s on 4 vCPUs (Intel Xeon).", "r²SCAN single point, 11 runs: from 6 s (12 atoms, 48 k-points, light settings) to 26 s (12 atoms, 5×5×5 k-mesh, spin-polarised) on 4 vCPUs, summing to 2.5 min.", "r²SCAN single point, 9 runs (spin-polarised): from 9 s (24 atoms, 32 k-points, light settings) to 35 s (12 atoms, 192 k-points) on 16 vCPUs (Intel Xeon), summing to 2.9 min.", "r²SCAN relaxation (12 atoms, 4×4×4 k-mesh, spin-polarised, 6 steps): 33 s on 16 vCPUs (Intel Xeon).", "r²SCAN relaxation (12 atoms, 4×4×4 k-mesh, 7 steps): 15 s on 4 vCPUs (AMD EPYC).", "r²SCAN single point (12 atoms, 48 k-points, spin-polarised, light settings): 24 s on 4 vCPUs (AMD EPYC).", "r²SCAN single point with band energies (12 atoms, 75 k-points, bands at 94 k-points): 14 s on 16 vCPUs (Intel Xeon).", "r²SCAN single point with band energies (12 atoms, 75 k-points, bands at 4 k-points): 7 s on 4 vCPUs (AMD EPYC).", "Together these used 72 vCPU-minutes."]}}